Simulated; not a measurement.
{"formula": "Mg2Au5Zn", "space_group": "Pbam", "property": "orbital make-up of the electronic states", "method": {"name": "r²SCAN, with Löwdin's projections of the states", "program": "our DFT code", "known_error": "In our tests on 61 crystals, our DFT code and VASP agreed within 0.05 eV on a centre and 1 point on a share nine times in ten, but another choice of orbitals often changes a share by 10 to 60% of itself, and typically moves a centre by 0.1 eV, or by 0.3 for an early metal's d and 0.7 for a metal's p."}, "notes": ["Our DFT code projects the states on free atoms' orbitals, made orthogonal by Löwdin's method, and our own script averages over energy, so counts and shares are approximate.", "A shell's centre is the mean energy of the middle 80% of its filled states, over all its element's atoms, and its marks are the means around their 10% and 90% points. Its count includes its share of the bonds, so a formally empty shell has one too.", "In our tests against measurement (in arXiv:1505.05245 and arXiv:2007.11150), r²SCAN put the d states of Zn and Cd 1.6 to 3.2 eV too high.", "Energies are from the Fermi level, and states are counted down to −12 eV, or −17 for Zn 3d. A shell may have gaps between its marks, so its centre is a mean and needn't be a level. Weight in a distant band can pull a mark far out, and the centre too.", "Densities of states are of both spins, and are converged to about 5%, except beside narrow peaks and in dips. Those at the Fermi level are averaged over about 0.1 eV, so beside a steep edge they take in its tail.", "These states are calculated without spin–orbit coupling, which would split Au 5d."], "caution": "Some of these results are doubtful; see the notes after them.", "structure": {"cell": {"a": 5.653, "b": 11.246, "c": 4.259}, "sites": [["Mg", "4g", 0.192, 0.1392, 0], ["Au", "2b", 0, 0, 0.5], ["Au", "4g", 0.1934, 0.3954, 0], ["Au", "4h", 0.0508, 0.7423, 0.5], ["Zn", "2d", 0, 0.5, 0.5]], "relaxed_in": "r²SCAN", "starting_structure": "a calculated one from the Alexandria database"}, "values": {"filled_shells": {"Au 5d": {"electrons_per_atom": 9.8, "centre_eV": -4.94, "lower_mark_eV": -6.5, "upper_mark_eV": -3.3}, "Zn 3d": {"electrons_per_atom": 10.0, "centre_eV": -7.78, "lower_mark_eV": -8.0, "upper_mark_eV": -6.6}}, "states_at_the_fermi_level_per_eV_per_atom": 0.26, "mean_states_per_eV_per_atom_in_ranges_from_the_fermi_level": {"−1.5 to 0 eV": 0.29, "−0.3 to 0 eV": 0.27, "0 to 0.3 eV": 0.26, "0 to 1.5 eV": 0.25}, "shares_at_the_fermi_level_percent": {"Au 5d": 15, "the rest": 84}, "states_at_the_fermi_level_per_eV_per_atom_of_its_element": {"Au 5d": 0.063, "Zn 3d": 0.006}}, "ground_state": {"method": "r²SCAN", "program": "our DFT code", "energy_above_hull_meV_per_atom": 5, "magnetic_order": "none"}, "notes_on_the_results": {"notes": ["Within 1.5 eV of the Fermi level the density of states, per eV and atom and averaged over about 0.1 eV, is highest (0.31) at −1.35 eV. Within 1.5 eV of the Fermi level it is lowest (0.23) at +0.55 eV.", "The rest of the states lies in shells that aren't named, such as most elements' outer s, or in no orbital, as between the atoms. At the Fermi level it is so large that the named shells are a poor description. Most metals' empty p shells aren't projected on, so their neighbours' counts and shares take in part of that weight."]}, "run_times": {"this_property": ["Our DFT code, r²SCAN single point with density of states (16 atoms, 224 k-points, 1,152-point k-mesh for the density of states): 58 s on 16 vCPUs (AMD EPYC)."]}}